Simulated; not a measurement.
{"formula": "CsTeF5", "space_group": "Pnma", "property": "electronic permittivity and Born charges", "method": {"name": "HSE06 perturbation theory, with the ions held, on the structure from r²SCAN", "program": "dft", "known_error": "In our tests of HSE06 on 19 crystals without moments, the electronic permittivity was typically 2% from the measured one, and at worst 35% too low."}, "notes": ["The indices and the reflectance, at normal incidence, hold well below the gap and above the vibrations, and the polarisability is by Clausius and Mossotti's relation. A single permittivity is a mean over directions, and the single index and the reflectance follow from the mean electronic permittivity. The principal indices are listed lowest first, and the birefringence is their spread.", "Tensors have x along a and y in the plane of a and b, and a Born tensor is that of the atom at its site's listed position, with a row for each direction of the field. An element's sites are numbered in the structure's order.", "The structure's stability wasn't tested in HSE06.", "The values leave out spin–orbit coupling.", "The remaining notes are on the crystal's structure and ground state.", "The gap of a halide in r²SCAN is typically 25 to 35% too narrow, by our tests."], "values": {"electronic_permittivity": 2.16, "refractive_index": 1.47, "principal_refractive_indices": [1.425, 1.482, 1.498], "birefringence": 0.073, "reflectance_below_the_gap": 0.036, "electronic_polarisability_Å3_per_formula_unit": 9.32, "electronic_permittivity_tensor": [[2.03, 0, 0], [0, 2.24, 0], [0, 0, 2.2]], "born_charges_e": [{"site": "Cs", "mean": 1.33, "tensor": [[1.25, 0, -0.1], [0, 1.35, 0], [-0.11, 0, 1.39]]}, {"site": "Te", "mean": 4.02, "tensor": [[3.03, 0, -0.18], [0, 4.75, 0], [-0.07, 0, 4.27]]}, {"site": "F1", "mean": -0.9, "tensor": [[-1.37, 0, -0.24], [0, -0.67, 0], [-0.32, 0, -0.66]]}, {"site": "F2", "mean": -1.09, "tensor": [[-0.64, -0.12, 0.02], [0.04, -1.3, 0.72], [-0.14, 0.65, -1.33]]}, {"site": "F3", "mean": -1.13, "tensor": [[-0.81, 0.18, 0.12], [0.39, -1.41, -0.66], [0.29, -0.62, -1.18]]}]}, "structure": {"cell": {"a": 10.187, "b": 6.659, "c": 8.269}, "sites": [["Cs", "4c", 0.1693, 0.25, 0.1344], ["Te", "4c", 0.069, 0.25, 0.6381], ["F", "4c", 0.2496, 0.25, 0.6937], ["F", "8d", 0.0702, 0.0382, 0.8071], ["F", "8d", 0.136, 0.0468, 0.4809]], "relaxed_in": "r²SCAN", "starting_structure": "a calculated one from the Materials Project"}, "ground_state": {"method": "r²SCAN", "program": "dft", "energy_above_hull_meV_per_atom": 0, "magnetic_order": "none"}, "run_times": {"this_property": ["HSE06 single point (28 atoms, 8 k-points): 28 s on 16 vCPUs (Intel Xeon).", "HSE06 DFPT permittivity and Born charges with their ground state (28 atoms, 8 k-points, further k-points of its own for the field's response): 2.2 min on 32 vCPUs (Intel Xeon).", "Together these used 78 vCPU-minutes."]}}